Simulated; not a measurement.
{"material": "amorphous Y₀.₆Al₀.₄O₁.₅ on InGaAs₂", "family": "amorphous insulators on silicon, germanium and other cubic channels", "design": {"channel": "InGaAs2", "host": "Y", "guest": "Al", "share": 0.4, "nitrogen": 0}, "what": "one cell of amorphous Y₀.₆Al₀.₄O₁.₅", "formula": "Al17Y25O63", "method": "Quenched from the melt with the learned potential PET-MAD, which also gave the vibrations, and relaxed with its cell in r²SCAN (our DFT code). The gap with vibrations is from one snapshot, so its difference from the gap at rest is noisy. A gap is at Γ. It passes over one filled level for every 20 anions, and up to as many empty ones that are spread over fewer than ten atoms. The optical permittivity is from r²SCAN in VASP.", "check_against_measurements": {"summary": "This method failed its check, against internal photoemission from one group on 12 channels and photoemission from seven groups on silicon. Between channels, a change in the insulator's conduction edge over the channel's valence edge was 0.68 eV off (root mean square), where 0.5 was allowed and predicting no change gives 0.70. A change of insulator was 0.69 eV off for electrons, against 0.64, and 0.87 for holes, against 0.92. Without silica, both were about twice as far off as predicting no change. Against internal photoemission, the conduction edges of insulators other than silica lay 0.5 eV too low on silicon, on average, and 0.5 eV too high on germanium. Barriers for holes were 0.7 eV too high on average, and Al₂O₃'s and HfO₂'s on silicon 0.9 to 2.3 eV too high. Nine of the alloy channels weren't compared, SiGe among them. The channel's gap, which the barrier for electrons subtracts, is unchecked, as are the density, the permittivity and the bonds.", "properties": {}}, "caveats": ["By our own rule, a cell is partly crystallised if its cations' strongest Bragg peak is over half a perfect crystal's. Glassy ones have 0.15 to 0.4 of it, and some lie between.", "The hybrid's gaps of these glasses can miss those of real films by about 2 eV either way. Silica's is 9.9 eV against a measured 8.9 (Afanas'ev and Stesmans, 2000)."], "quench_ps": 13.8, "partly_crystallised": false, "density_g_cm3": 4.258, "optical_permittivity_zz": 3.352, "gap_ev": {"r2scan": 4.242, "hse06": 5.248, "dielectric_dependent_pbe0": 6.423, "dielectric_dependent_pbe0_with_vibrations": 6.184}, "cations": {"Al": {"anions_around": 4.235, "median_bond_angstrom": 1.781}, "Y": {"anions_around": 6.44, "median_bond_angstrom": 2.296}}, "largest_force_left_ev_angstrom": 0.01, "structure_from_learned_potential": {"lattice_angstrom": [[11.286, 0.0, 0.0], [0.0, 11.286, 0.0], [0.0, 0.0, 11.286]], "sites_fractional": [["O", 0.2587, 0.2903, 0.5699], ["O", 0.8806, 0.7283, 0.1635], ["O", 0.0398, 0.9855, 0.6872], ["O", 0.1004, 0.7476, 0.2502], ["O", 0.352, 0.1968, 0.3727], ["O", 0.1103, 0.6138, 0.7854], ["Y", 0.6454, 0.7424, 0.7378], ["Y", 0.2174, 0.8498, 0.1244], ["Y", 0.7569, 0.1753, 0.5398], ["O", 0.4868, 0.371, 0.2407], ["Y", 0.0299, 0.3368, 0.9231], ["O", 0.5383, 0.594, 0.6695], ["O", 0.4072, 0.6923, 0.8703], ["Y", 0.0421, 0.7888, 0.8468], ["Y", 0.3629, 0.6713, 0.6514], ["O", 0.8238, 0.0967, 0.7367], ["Al", 0.5492, 0.4406, 0.6446], ["Y", 0.2587, 0.5706, 0.9177], ["O", 0.8432, 0.1291, 0.0997], ["O", 0.0435, 0.7664, 0.5105], ["Al", 0.5687, 0.475, 0.1397], ["Al", 0.5498, 0.7934, 0.1902], ["Y", 0.3625, 0.8797, 0.861], ["O", 0.2815, 0.9436, 0.2819], ["O", 0.1681, 0.0872, 0.4928], ["O", 0.5165, 0.8377, 0.3343], ["Al", 0.3774, 0.8815, 0.3886], ["O", 0.4351, 0.7962, 0.0797], ["O", 0.6881, 0.7844, 0.5574], ["O", 0.6073, 0.1938, 0.389], ["Al", 0.3898, 0.1688, 0.0594], ["O", 0.5087, 0.3535, 0.7651], ["O", 0.4236, 0.5358, 0.0648], ["O", 0.5101, 0.138, 0.1551], ["Y", 0.0808, 0.1759, 0.6597], ["O", 0.2786, 0.2207, 0.1511], ["Al", 0.6829, 0.0746, 0.7975], ["O", 0.4807, 0.8681, 0.706], ["O", 0.7835, 0.5903, 0.7271], ["Al", 0.3153, 0.1433, 0.5166], ["O", 0.3019, 0.4847, 0.7532], ["O", 0.6706, 0.8872, 0.1548], ["O", 0.0177, 0.5152, 0.5653], ["Y", 0.7836, 0.5191, 0.9169], ["Y", 0.6422, 0.3928, 0.4032], ["Al", 0.958, 0.0192, 0.1056], ["Al", 0.4709, 0.0079, 0.6377], ["O", 0.159, 0.701, 0.0166], ["O", 0.2999, 0.7688, 0.4678], ["O", 0.179, 0.9092, 0.9271], ["Y", 0.1383, 0.634, 0.412], ["O", 0.0364, 0.2584, 0.2628], ["Al", 0.8848, 0.9685, 0.6702], ["Y", 0.664, 0.0604, 0.0616], ["O", 0.672, 0.9492, 0.8957], ["O", 0.8282, 0.9965, 0.5228], ["O", 0.108, 0.363, 0.7458], ["O", 0.6322, 0.1795, 0.9044], ["O", 0.1125, 0.0551, 0.096], ["O", 0.8648, 0.8246, 0.7295], ["O", 0.9113, 0.4334, 0.0565], ["O", 0.9804, 0.5317, 0.2969], ["Y", 0.3188, 0.2934, 0.7732], ["Al", 0.1837, 0.0603, 0.9574], ["O", 0.6416, 0.678, 0.9364], ["O", 0.2318, 0.4467, 0.3516], ["O", 0.4653, 0.4232, 0.5093], ["O", 0.6249, 0.419, 0.9991], ["Y", 0.8541, 0.4283, 0.6508], ["O", 0.342, 0.048, 0.9782], ["Al", 0.311, 0.4153, 0.4863], ["Y", 0.7868, 0.8035, 0.0058], ["O", 0.6788, 0.357, 0.5986], ["Y", 0.0021, 0.3711, 0.4131], ["O", 0.9684, 0.9638, 0.2507], ["O", 0.6063, 0.0771, 0.6588], ["O", 0.9403, 0.2614, 0.5729], ["Y", 0.8558, 0.302, 0.19], ["Y", 0.1725, 0.1189, 0.2818], ["O", 0.8679, 0.3712, 0.8295], ["O", 0.9359, 0.9199, 0.9891], ["Al", 0.142, 0.5039, 0.6788], ["O", 0.9118, 0.6636, 0.9458], ["Y", 0.1664, 0.8972, 0.5653], ["O", 0.7054, 0.4401, 0.2204], ["O", 0.1464, 0.177, 0.8652], ["O", 0.8437, 0.7757, 0.3778], ["O", 0.4096, 0.2855, 0.9599], ["O", 0.2443, 0.5444, 0.5557], ["Y", 0.0198, 0.5963, 0.1032], ["Al", 0.4856, 0.2134, 0.2936], ["Y", 0.7908, 0.6037, 0.2856], ["Al", 0.9567, 0.8137, 0.2738], ["O", 0.2424, 0.8153, 0.7201], ["Al", 0.4958, 0.6657, 0.0005], ["Y", 0.867, 0.6953, 0.565], ["O", 0.5983, 0.6413, 0.1748], ["O", 0.7737, 0.5406, 0.4638], ["O", 0.8208, 0.3017, 0.3809], ["Y", 0.2958, 0.4064, 0.1727], ["Al", 0.5553, 0.315, 0.9072], ["O", 0.4042, 0.9954, 0.4958], ["Y", 0.7011, 0.8962, 0.4169], ["O", 0.1604, 0.4467, 0.0335], ["O", 0.3531, 0.1097, 0.6774]]}, "structure_after_r2scan": {"lattice_angstrom": [[11.126, 0.418, -0.145], [0.418, 11.31, 0.26], [-0.145, 0.26, 11.459]], "sites_fractional": [["O", 0.2754, 0.2739, 0.5675], ["O", 0.8971, 0.7458, 0.1628], ["O", 0.0216, 0.0362, 0.6759], ["O", 0.1119, 0.7062, 0.2515], ["O", 0.342, 0.1863, 0.3545], ["O", 0.1652, 0.6091, 0.7864], ["Y", 0.6371, 0.7416, 0.7309], ["Y", 0.2154, 0.8223, 0.1363], ["Y", 0.7774, 0.1913, 0.5193], ["O", 0.4797, 0.3433, 0.2493], ["Y", 0.0322, 0.3251, 0.9231], ["O", 0.53, 0.5858, 0.677], ["O", 0.4044, 0.6856, 0.8861], ["Y", 0.0649, 0.7677, 0.8461], ["Y", 0.349, 0.6798, 0.6838], ["O", 0.7744, 0.0761, 0.7052], ["Al", 0.5598, 0.4332, 0.6558], ["Y", 0.2932, 0.5319, 0.9465], ["O", 0.8509, 0.1535, 0.1701], ["O", 0.0388, 0.8029, 0.4433], ["Al", 0.5557, 0.4227, 0.1397], ["Al", 0.5374, 0.8299, 0.1846], ["Y", 0.3506, 0.8798, 0.8792], ["O", 0.2792, 0.9208, 0.2871], ["O", 0.1616, 0.0777, 0.4697], ["O", 0.5131, 0.8263, 0.3356], ["Al", 0.3773, 0.8704, 0.4035], ["O", 0.4201, 0.8104, 0.0764], ["O", 0.6951, 0.8297, 0.5717], ["O", 0.6189, 0.1418, 0.3939], ["Al", 0.4013, 0.1502, 0.0555], ["O", 0.5443, 0.3447, 0.7823], ["O", 0.4605, 0.5324, 0.0664], ["O", 0.5041, 0.119, 0.1702], ["Y", 0.1062, 0.1944, 0.6588], ["O", 0.2553, 0.1572, 0.1118], ["Al", 0.6588, 0.0464, 0.7985], ["O", 0.4542, 0.8451, 0.7077], ["O", 0.8048, 0.6092, 0.7125], ["Al", 0.3059, 0.1293, 0.4993], ["O", 0.3005, 0.4097, 0.8002], ["O", 0.6575, 0.9196, 0.1685], ["O", 0.0034, 0.5502, 0.5163], ["Y", 0.8004, 0.5356, 0.8981], ["Y", 0.6405, 0.4347, 0.4101], ["Al", 0.9474, 0.0495, 0.0974], ["Al", 0.4399, 0.9864, 0.6436], ["O", 0.17, 0.6878, 0.0112], ["O", 0.2982, 0.7731, 0.4988], ["O", 0.1772, 0.9356, 0.9743], ["Y", 0.1583, 0.6405, 0.4327], ["O", 0.0862, 0.2751, 0.2736], ["Al", 0.882, 0.9759, 0.6495], ["Y", 0.6909, 0.0896, 0.0966], ["O", 0.6662, 0.8971, 0.8516], ["O", 0.8425, 0.0089, 0.4981], ["O", 0.0672, 0.3856, 0.7273], ["O", 0.6378, 0.1425, 0.9161], ["O", 0.0401, 0.1429, 0.0225], ["O", 0.9488, 0.8282, 0.6792], ["O", 0.92, 0.4434, 0.0352], ["O", 0.928, 0.5073, 0.2568], ["Y", 0.3728, 0.2216, 0.788], ["Al", 0.1878, 0.0931, 0.9736], ["O", 0.647, 0.6601, 0.9223], ["O", 0.2309, 0.453, 0.3732], ["O", 0.4734, 0.4119, 0.5218], ["O", 0.6581, 0.3424, 0.0461], ["Y", 0.8771, 0.436, 0.6503], ["O", 0.3652, 0.065, 0.9367], ["Al", 0.3181, 0.4089, 0.5032], ["Y", 0.7652, 0.8105, 0.014], ["O", 0.6971, 0.3705, 0.5946], ["Y", 0.9995, 0.3894, 0.4013], ["O", 0.0293, 0.9502, 0.2073], ["O", 0.5242, 0.0851, 0.7143], ["O", 0.9517, 0.2761, 0.5553], ["Y", 0.8343, 0.3489, 0.1798], ["Y", 0.155, 0.0856, 0.2797], ["O", 0.8597, 0.3673, 0.8265], ["O", 0.8445, 0.9791, 0.0164], ["Al", 0.1824, 0.4777, 0.7135], ["O", 0.9145, 0.6822, 0.9405], ["Y", 0.13, 0.9093, 0.577], ["O", 0.6723, 0.4776, 0.2224], ["O", 0.1764, 0.1927, 0.8476], ["O", 0.8266, 0.804, 0.3588], ["O", 0.4357, 0.2805, 0.9791], ["O", 0.2573, 0.5283, 0.5869], ["Y", 0.023, 0.5941, 0.1035], ["Al", 0.493, 0.1902, 0.3047], ["Y", 0.7693, 0.6416, 0.2678], ["Al", 0.9745, 0.814, 0.2862], ["O", 0.2166, 0.832, 0.7426], ["Al", 0.5154, 0.6693, 0.0113], ["Y", 0.8665, 0.7153, 0.5404], ["O", 0.6211, 0.704, 0.1333], ["O", 0.742, 0.5814, 0.4461], ["O", 0.8077, 0.323, 0.3712], ["Y", 0.2521, 0.3438, 0.2165], ["Al", 0.5836, 0.2913, 0.9222], ["O", 0.4198, 0.9927, 0.4895], ["Y", 0.6827, 0.9335, 0.41], ["O", 0.1709, 0.4349, 0.0585], ["O", 0.2981, 0.0679, 0.6594]]}, "run_times": ["r²SCAN and HSE06 on the channel's crystal in our DFT code (8 atoms): 279 s on 16 vCPUs (AMD EPYC).", "melt, quench and vibrations of the glass with PET-MAD, 6 runs (105 atoms): 1,989 to 2,184 s each on 4 vCPUs (AMD EPYC).", "r²SCAN relaxation of the glass in our DFT code, 6 runs (105 atoms): 94 to 702 s each on 16 vCPUs (AMD EPYC, Intel Xeon).", "levels of the glass in our DFT code, once with HSE06 and twice with dielectric-dependent PBE0, 6 runs (105 atoms): 182 to 399 s each on 16 vCPUs (AMD EPYC, Intel Xeon).", "melt and quench of the insulator on the channel with PET-MAD, 10 runs (250 atoms): 580 to 1,477 s each on 16 vCPUs (AMD EPYC, Intel Xeon).", "r²SCAN relaxation of the stack in our DFT code, 10 runs (250 atoms): 244 to 751 s each on 16 vCPUs (AMD EPYC, Intel Xeon)."]}